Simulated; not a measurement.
{"formula": "Rb2KCdF5", "space_group": "Immm", "property": "refractive index and optical absorption", "method": {"name": "r²SCAN by independent particles, moved to HSE06's gap, without excitons, local fields, phonons or spin–orbit coupling", "program": "dft", "known_error": "In our tests on 54 crystals with direct gaps over 1.2 eV, it missed the refractive index measured below the gap by 3% on average, while Abbe numbers were about a quarter too high, and absorption near the edge was often only half the measured."}, "notes": ["The onsets rest on HSE06's gap, which is too narrow in such halides, and leave out excitons, which lower a real edge and so take back part of that error. In our tests on five, that gap lay from 1.5 eV under the measured edge of absorption to 0.3 above it.", "The remaining notes are on the crystal's structure and ground state.", "The gap of a halide in r²SCAN is typically 25 to 35% too narrow, by our tests."], "structure": {"cell": {"a": 4.321, "b": 6.271, "c": 13.225}, "sites": [["Rb", "4i", 0, 0, 0.2885], ["K", "2b", 0, 0.5, 0.5], ["Cd", "2d", 0.5, 0, 0.5], ["F", "2c", 0.5, 0.5, 0], ["F", "8l", 0, 0.253, 0.1217]], "relaxed_in": "r²SCAN", "starting_structure": "a calculated one from the Alexandria database"}, "values": {"refractive_index_at_long_wavelengths": 1.44, "electronic_permittivity": 2.07, "refractive_index_at_589_nm": 1.45, "refractive_index_at_589_nm_by_polarisation": {"along a": 1.45, "along b": 1.44, "along c": 1.45}, "birefringence_at_long_wavelengths": 0.009, "birefringence_at_589_nm": 0.01, "abbe_number": 81, "onset_of_direct_absorption_at_1_per_μm_eV": 7.0, "onset_above_band_gap_eV": 0.98, "onset_of_direct_absorption_at_10_per_μm_eV": 7.66, "direct_absorption_at_589_nm_per_μm": 0, "efficiency_of_an_ideal_solar_cell_0.5_μm_thick_by_direct_absorption_percent": 0.0}, "ground_state": {"method": "r²SCAN", "program": "dft", "energy_above_hull_meV_per_atom": 55, "magnetic_order": "none"}, "notes_on_the_results": {"notes": ["Every transition is moved up by 1.26 eV, which makes the least direct gap 6.27 eV, as in HSE06. The band gap in HSE06 is 6.01 eV, and without phonons nothing is absorbed between the two.", "The transition across r²SCAN's least direct gap, at Γ, is forbidden or nearly so: its Kane energy 2|p|²/m is under 0.01 eV. The first transition at that point whose mean Kane energy is 1 eV or more lies 0.68 eV higher.", "Direct absorption that is under 1 per μm, but can still matter in a thick piece, begins at the least direct gap of 6.27 eV.", "Some polarisation reaches 1 per μm at 6.95 eV, and at 7.34 eV all of them do, a spread of 0.39 eV. By axis, it is first reached at 7.34 eV along a, 6.95 eV along b and 7.23 eV along c.", "Up to 13 eV, the mean ε₂, smoothed by 0.1 eV, has peaks of 0.89 at 8.6 eV, 1.0 at 10.3 eV and 1.3 at 11.4 eV."]}, "run_times": {"this_property": ["HSE06 single point with band energies (9 atoms, 36 k-points, bands at 4 k-points): 13 s on 16 vCPUs (Intel Xeon).", "r²SCAN single point with independent-particle optics (9 atoms, 120 k-points, 60-point k-mesh for the optics, 77 bands, k·p interpolation between the k-points): 37 s on 4 vCPUs (Intel Xeon).", "r²SCAN single point with independent-particle optics (9 atoms, 120 k-points, 1 k-point for the optics, 21 empty bands): 15 s on 4 vCPUs (Intel Xeon).", "Together these used 6.9 vCPU-minutes."]}}